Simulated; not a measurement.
{"step": "HfCp2(NH)Cl* → Hf(HCl)Cp2N*", "abbreviations": {"Cp": "cyclopentadienyl, C5H5"}, "face": "HfN(100)", "about": "Part of a network of reactions for the thermal atomic layer deposition of HfN on itself. The slab was cut from the crystal at rev-vdW-DF2's lattice (a = 4.529 Å), and is 6.9 Å thick, with its lowest 50% of atoms held and Hf and N outermost. In rev-vdW-DF2 it had the lowest surface energy of 6 endings with the film's own formula, of 6 low-index faces that aren't polar, each in its smallest cell. In rev-vdW-DF2's tests of this slab with Cl, CO and an adatom, a finer k-mesh than the energies' moved an energy of adsorption by up to 0.02 eV (1.1%), a wider cell (where the site was the same) by 0.01 eV (0.6%), and more held layers by 0.07 eV (3.0%), where the percentages are of those energies' mean size. Its low work function can bring the program's warning of density in the vacuum, but 7.5 Å more vacuum moved the energies of NH₃, NH₂ and Br by at most 0.001 eV (0.1% of their binding). Vibrations are taken on a rigid slab, so by the reduced mass the stretch of a bond to one of its N, other than H's, can be a quarter or more too low.", "method": "Plane-wave PAW DFT in our DFT code. rev-vdW-DF2 made the structures and vibrations, from starts that learned potentials proposed, and r²SCAN+rVV10, optB88-vdW and RPBE are single points on those structures. optB88-vdW is close kin to rev-vdW-DF2, so their agreement shows little, and RPBE has no dispersion, so it binds large fragments too weakly. A star marks what is adsorbed. Each fragment is alone in its cell on a clean face, where a film that grows is crowded and rough. Energies are electronic, with no zero-point energy unless they say so. The slab is Hf60N60, with its lowest 60 atoms held, in a cell of 1.54 nm² by 27.5 Å, with a dipole correction. Its k-mesh is 2×2 shifted for structures and 3×3 shifted for energies, which are extrapolated from a Gaussian smearing of 0.2 eV. Each energy had a search for lower electronic states. rev-vdW-DF2's also tested for a magnet, and the other methods have spin only where it found one. Wavenumbers are with the slab held still, so by the reduced mass the stretch of a bond to one of its atoms is too low, by up to about half where that atom is much the lighter. Reactants and products are each at their lowest found, and apart, from runs that aren't among those timed here. Atoms count as bonded within 1.22 times the sum of their covalent radii plus 0.1 Å, and hollows of different stacking aren't told apart.", "search": "The learned potential PET-MAD began 36 scans and 80 guesses with the bonds half made, and refined the lowest. A second search began from a low pose of HfCp2(NH)Cl* that DFT had relaxed. DFT tried 1 of the lowest paths, and a lower one may exist. Moves between sites and conformers are taken to be faster than the step. One calculator jumped between all these structures, which is the likely cause of any warning on its trajectory's energy.", "known_errors": ["Against 15 barriers of small molecules on Ru, Rh, Ir and NiAl, derived from measurements (three are those of functionals that match molecular beams, one of them RPBE), the mean absolute error was 0.41 eV (46% of the mean size) in rev-vdW-DF2, 0.50 (55%) in r²SCAN+rVV10, 0.35 (39%) in optB88-vdW and 0.16 (18%) in RPBE. On average rev-vdW-DF2 put the 7 from the gas 0.56 eV (77%) too low, the 5 splittings on the surface 0.29 eV (31%) too low and the 3 recombinations 0.28 eV (22%) too high. In rev-vdW-DF2, 29 differences between them of over 0.2 eV (0.87 on average) were 58% off, and 86% had the right sign. So rev-vdW-DF2 missed our pass mark (0.2 eV and 25%, with differences under 50% off and 85% right in sign). RPBE met it. Trends between faces are barely tested. No measured case had a halogen, a precursor or a large ligand, or was on Mo or a silicide.", "In all 26 whole reactions that were checked against tabulated enthalpies (of metal halides, carbonyls and RuO₄), all four methods put the way from the gaseous precursor to the film too far uphill, by a mean 1.6 to 1.9 eV a molecule (47% to 57% of the mean size). Their spread doesn't show this error, and how it's shared among the steps is unknown.", "A random 162 steps were searched again on PET-MAD alone, about three times as hard and from another seed. In rev-vdW-DF2 its top was over 0.1 eV lower (about 14% of a typical barrier) in 24, and that much higher in 11. Only 10 of the lower ones were converged saddles that lead to the products, and those were at most 0.5 eV lower.", "As a test of the program alone, VASP made r²SCAN+rVV10 single points on the same structures for 1099 steps of smaller fragments without spin. Its barriers differed from our DFT code's by a mean 0.004 eV (0.6% of their mean size), and by at most 0.03."], "outcome": "On the lowest proposed path DFT couldn't converge this step's saddle, so the barrier is only an estimate, which may be too high or too low. The top is no stationary point: DFT relaxed it with its reacting coordinates held where PET-MAD's path was highest, and with springs on any other bond within the adsorbate that was about to part. Its distances from the slab were held too, as a first relaxation slid away from that point or was otherwise unsound. ", "in_rev-vdW-DF2": {"apart": {"HfCp2(NH)Cl*": "Hf to 4 Hf and 1 N; C to 1 Hf (×2); Cl to 1 Hf; N to 1 Hf"}, "at_the_top": {"bonds_to_the_slab_Å": {"Hf1–Hf(s)": [3.77], "Cl22–Hf(s)": [2.88], "N23–Hf(s)": [1.94]}, "own_bonds_Å": {"Hf1–C2": 2.5, "Hf1–C4": 2.52, "C2–C4": 1.42, "Hf1–C6": 2.53, "C4–C6": 1.41, "Hf1–C8": 2.56, "C6–C8": 1.43, "Hf1–C10": 2.55, "C2–C10": 1.42, "C8–C10": 1.41, "Hf1–C12": 2.52, "Hf1–C14": 2.49, "C12–C14": 1.42, "Hf1–C16": 2.49, "C14–C16": 1.43, "Hf1–C18": 2.52, "C16–C18": 1.42, "Hf1–C20": 2.52, "C12–C20": 1.42, "C18–C20": 1.42, "Hf1–Cl22": 3.02, "Hf1–N23": 1.92, "Cl22–H24": 1.3}, "bader_charge_e": -0.76, "bader_charges_e": {"Hf1": 2.03, "C2": -0.18, "C4": -0.12, "C6": -0.15, "C8": -0.16, "C10": -0.13, "C12": -0.15, "C14": -0.17, "C16": -0.15, "C18": -0.13, "C20": -0.17, "Cl22": -0.42, "N23": -1.49}, "work_function_eV": {"clean": 2.87, "with_it": 2.6}, "d_band_centre_of_the_bonded_atoms_when_clean_eV": 1.44, "largest_move_of_a_slab_atom_Å": 0.48, "wavenumbers_cm-1": "517i 398i 28i 22 30 39 46 60 72 79 84 100 126 146 204 227 237 251 262 282 287 335 581 596 601 605 670 738 754 762 775 784 811 821 831 835 838 854 859 866 872 996 1004 1005 1007 1051 1053 1054 1055 1122 1124 1239 1247 1354 1357 1359 1361 1415 1423 1427 1430 2508 3068 3093 3126 3127 3128 3134 3139 3147 3149 3154", "structure_Å": "Hf1 0.00 0.00 4.01; C2 -0.45 -2.40 4.50; H3 -1.47 -2.72 4.70; C4 0.19 -2.39 3.23; H5 -0.35 -2.61 2.30; C6 1.51 -1.94 3.40; H7 2.25 -1.78 2.62; C8 1.72 -1.72 4.80; H9 2.65 -1.39 5.26; C10 0.52 -2.02 5.47; H11 0.35 -1.95 6.54; C12 0.14 1.11 6.27; H13 0.88 0.75 6.98; C14 -1.18 0.62 6.11; H15 -1.64 -0.17 6.70; C16 -1.80 1.35 5.06; H17 -2.81 1.21 4.68; C18 -0.87 2.29 4.58; H19 -1.03 2.98 3.75; C20 0.34 2.14 5.31; H21 1.25 2.72 5.19; Cl22 2.27 1.54 2.73; N23 -0.76 0.31 2.28; H24 1.28 2.00 2.02; Hf(s) -0.76 0.39 0.34; Hf(s) 2.43 1.19 -0.12"}}, "notes": ["Hf(HCl)Cp2N* has no energy, as it relaxed to HfCp2NCl* + H*."], "run_times": ["a search for a fragment's poses with the learned potential PET-MAD (144 atoms): 1,736 s on 16 vCPUs (Intel Xeon).", "a search for a step's saddles with the learned potential PET-MAD, 2 runs (144 atoms): 1,584 to 2,716 s each on 16 vCPUs (AMD EPYC, Intel Xeon).", "rev-vdW-DF2 search for a saddle and its ends in our DFT code, with the learned potential PET-MAD choosing the steps (144 atoms): 16,856 s on 16 vCPUs (Intel Xeon).", "rev-vdW-DF2 relaxation of a slab in our DFT code (120 atoms): 125 s on 16 vCPUs (AMD EPYC).", "a run of our DFT code that needed more memory (120 atoms): 345 s on 16 vCPUs (AMD EPYC).", "rev-vdW-DF2 single point on a slab in our DFT code, with a search for lower electronic states, 2 runs (120 to 144 atoms): 1,102 to 1,144 s each on 32 vCPUs (AMD EPYC, Intel Xeon).", "r²SCAN+rVV10 single point on a slab in our DFT code, with a search for lower electronic states, 2 runs (120 to 144 atoms): 994 to 1,736 s each on 16 vCPUs (Intel Xeon).", "optB88-vdW single point on a slab in our DFT code, with a search for lower electronic states, 2 runs (120 to 144 atoms): 237 to 323 s each on 16 vCPUs (Intel Xeon).", "RPBE single point on a slab in our DFT code, with a search for lower electronic states, 2 runs (120 to 144 atoms): 226 to 566 s each on 16 vCPUs (Intel Xeon).", "rev-vdW-DF2 single point on a slab in our DFT code, with a search for lower electronic states (120 atoms): 122 s on 16 vCPUs (AMD EPYC).", "rev-vdW-DF2 relaxation of a held top in our DFT code, with the learned potential PET-MAD choosing the steps (144 atoms): 925 s on 16 vCPUs (Intel Xeon).", "rev-vdW-DF2 force constants of an adsorbate by finite differences in our DFT code, 4 runs (144 atoms): 3,857 to 7,670 s each on 16 vCPUs (AMD EPYC, Intel Xeon)."]}